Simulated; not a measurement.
{"subject": "Diffusion of one Pt adatom at a B step (with a triangular microfacet) of Al(111)", "series": ["Adatoms at a B step (with a triangular microfacet) of Al(111), in which the adatom changes", "Pt adatoms at a B step (with a triangular microfacet) of metals' close-packed faces, in which the substrate's metal changes"], "substrate": "The cell has Al₉₆ and one adatom, in 11.28 × 13.23 Å at 90°, and is 25.3 Å high. It was cut from the fcc crystal (a = 3.990 Å in r²SCAN+rVV10), with close-packed rows along x, and its lowest 48 atoms are held. The slab is the vicinal (3 3 2) face, whose straight steps have no kinks and lie only five or six rows apart. The clean slab was relaxed in each semilocal method, also from one random shake, which found nothing lower by over 0.02 eV. No other reconstruction was tried, whatever the real face does.", "method": {"r²SCAN+rVV10": "Plane-wave PAW in the DFT code, with a cutoff of 570 eV (the middle of a smooth one), 3 × 3 k-points centred on Γ, Gaussian smearing of 0.15 eV extrapolated to zero, and a dipole correction. Sites and saddles were run without spin, unless a test of each found a lower magnetic state. Each site and saddle is converged to 0.03 eV/Å on DFT's own forces, and each saddle's DFT curvature along its path is negative or nearly zero, unless a doubt says otherwise. Forces had an SCF tolerance of 1e-6 eV an atom, which is looser than the default. Each energy had the default, and the program's search for lower electronic states.", "PBEsol": "Converged in the same way at its own lattice constant (+0.6%), with a cutoff of 420 eV. Its points began at r²SCAN+rVV10's, and it had no search of its own for other sites or paths.", "RPBE": "Converged in the same way at its own lattice constant (+1.9%), with a cutoff of 420 eV. Its points began at r²SCAN+rVV10's, and it had no search of its own for other sites or paths.", "search": "The learned potential PET-MAD-S v1.6.0, corrected to this case's 40 r²SCAN+rVV10 points, proposed the structures. From 19 unlike places it found 10 sites and traced 10 paths between sites, and 6 exchanges with one surface atom, of which DFT followed the lowest if it came within about 0.6 eV of the hops. Every energy here is DFT's, but which sites a saddle joins, and the stability of each point in other directions, rest on that corrected potential.", "left_out": "The energies have no zero-point or thermal part, and no spin–orbit coupling. The cell is neutral, and the surface has no defects but those named."}, "known_errors": ["Against 5 measured barriers along steps, r²SCAN+rVV10's median error is 35% (0.27 eV), and against 10 measured Ehrlich–Schwoebel barriers it is 0.15 eV (120% of their mean size), with 0.68 eV the worst. PBEsol's are 39% and 136%, and RPBE's 30% and 98%. Always guessing the median measured value would err by 18% and 0.05 eV (44%), so both miss our marks. It was noticed afterwards that one measured descent probably counts from a trap at the step's brink. Counted so, r²SCAN+rVV10's median error falls to 0.10 eV (85%), which still misses. Real steps have kinks, at which descent can be easier. On flat faces, mostly of metals, r²SCAN+rVV10's barriers have a median error of 26% against 87 measurements, which misses our mark of 20%.", "Against 26 measured adsorption energies of metal atoms, nearly all on metals, r²SCAN+rVV10's median error is 26% (0.53 eV; always guessing the measured median gives 15%), and it binds too strongly in 21. That misses our mark of 10%.", "A harder search from other starts, begun on another potential, was made for 7 random cases of this sort (1 slower one had not ended, and may do worse). It changed none of 27 barriers by over 0.03 eV, and 1 more had a value in only one of the searches. Rearranged structures are only met by chance, and it met one over 0.1 eV below the usual search's lowest in none of those cases.", "In 4 random cases at steps, one more layer with a finer k-mesh and more vacuum changed barriers by a mean of 0.02 eV (4% of their mean size) and at most 0.05 eV, and adsorption energies by a mean of 0.01 eV (1% or less of their mean size) and at most 0.01 eV. It changed one case's Ehrlich–Schwoebel barriers by more, from +0.09 to -0.06 eV by a hop, and from -0.07 to -0.16 by exchange. Wider terraces weren't tried. "], "meanings": "An adsorption energy is from the clean slab and the free atom, and is negative where the atom binds. The terrace's hop runs along the step, between the first and second rows behind the edge's own. A barrier for descending counts from the lowest site at the brink, or from the terrace's if the brink has none. An Ehrlich–Schwoebel barrier is the descent's saddle less that of the terrace's hop. In an exchange the adatom takes the place of an atom of the edge, and pushes it out to the step's foot. Exchange on the terrace and along the foot isn't covered, though on some (100) faces it is the terrace's easier move.", "doubts": ["Some of these results are doubtful; see the notes after them."], "energies_eV": {"barrier for hopping on the terrace": {"r²SCAN+rVV10": 0.116, "RPBE": 0.115}, "barrier for hopping along the step's foot": {"r²SCAN+rVV10": 0.57, "PBEsol": 0.504, "RPBE": 0.517}, "barrier for descending by a hop": {"r²SCAN+rVV10": 0.764, "PBEsol": 0.623, "RPBE": 0.589}, "Ehrlich–Schwoebel barrier, by a hop": {"r²SCAN+rVV10": 0.625, "PBEsol": 0.521, "RPBE": 0.422}, "barrier for descending by exchange": {"r²SCAN+rVV10": 0.066, "PBEsol": 0.032, "RPBE": 0.078}, "Ehrlich–Schwoebel barrier, by exchange": {"r²SCAN+rVV10": -0.073, "PBEsol": -0.07, "RPBE": -0.089}, "energy at the step's foot, from the terrace": {"r²SCAN+rVV10": -1.191, "PBEsol": -1.175, "RPBE": -0.95}, "adsorption energy at the step's foot": {"r²SCAN+rVV10": -7.593, "PBEsol": -7.925, "RPBE": -6.55}, "adsorption energy in the rearranged structure": {"r²SCAN+rVV10": -7.851}}, "agreement_between_methods": ["The barrier for hopping along the step's foot spans 0.066 eV among these 3 methods, or 12% of their mean size.", "The adsorption energy at the step's foot spans 1.375 eV among these 3 methods, or 19% of their mean size.", "Of descent by a hop and descent by exchange, descent by exchange is lower in r²SCAN+rVV10, PBEsol and RPBE.", "They agree on the sign of each energy that more than one of them gives."], "rates_per_second": {"about": "At 25, 100, 250 and 400 °C, for crossing one copy of that saddle from the site that its barrier counts from, by transition-state theory with no tunnelling or recrossing. Every method takes r²SCAN+rVV10's prefactors, which treat the adatom alone, on a held slab, as a quantum harmonic oscillator. The prefactors haven't been checked against measurements, and an error of 0.1 eV in a barrier changes a rate 49-fold at 25 °C and 5.6-fold at 400 °C.", "hopping on the terrace": {"prefactor": "2.2e12, 2.2e12, 2.2e12, 2.2e12 (assumed to be that for descending by a hop, so these rates may be tenfold off or more)", "note": "The barrier is under 3 kT from 250 °C in r²SCAN+rVV10 and RPBE, and from 400 °C in PBEsol. The motion is then no longer by separate hops, and the rate is only a scale.", "r²SCAN+rVV10": "2.4e10, 5.9e10, 1.7e11, 2.9e11", "PBEsol": "9.7e9, 2.9e10, 9.9e10, 2.0e11", "RPBE": "2.5e10, 6.1e10, 1.7e11, 3.0e11", "fastest_over_slowest": "2.5, 2.1, 1.7, 1.5"}, "hopping along the step's foot": {"prefactor": "2.2e12, 2.2e12, 2.2e12, 2.2e12 (assumed to be that for descending by a hop, so these rates may be tenfold off or more)", "r²SCAN+rVV10": "5.0e2, 4.4e4, 7.0e6, 1.2e8", "PBEsol": "6.6e3, 3.4e5, 3.0e7, 3.7e8", "RPBE": "4.0e3, 2.3e5, 2.3e7, 2.9e8", "fastest_over_slowest": "13, 7.8, 4.3, 3.1"}, "descending by a hop": {"prefactor": "2.2e12, 2.2e12, 2.2e12, 2.2e12 (from vibrations of 2.7, 3.1 and 4.1 THz at the site, and 3.5 and 4.5 THz across the saddle)", "r²SCAN+rVV10": "2.6e-1, 1.0e2, 9.5e4, 4.1e6", "PBEsol": "6.4e1, 8.4e3, 2.2e6, 4.7e7", "RPBE": "2.4e2, 2.4e4, 4.6e6, 8.5e7", "fastest_over_slowest": "9.1e2, 2.3e2, 49, 20"}, "descending by exchange": {"prefactor": "2.2e12, 2.2e12, 2.2e12, 2.2e12 (assumed to be that for descending by a hop, so these rates may be tenfold off or more)", "note": "The barrier is under 3 kT from 25 °C in r²SCAN+rVV10 and PBEsol, and from 100 °C in RPBE. The motion is then no longer by separate hops, and the rate is only a scale.", "r²SCAN+rVV10": "1.7e11, 2.8e11, 5.0e11, 7.0e11", "PBEsol": "6.3e11, 8.0e11, 1.1e12, 1.3e12", "RPBE": "1.0e11, 1.9e11, 3.8e11, 5.7e11", "fastest_over_slowest": "6, 4.2, 2.8, 2.2"}}, "sites_and_saddles_in_r²SCAN+rVV10": {"terrace site": {"nearest_neighbours_A": "2 Al at 2.33, 1 Al at 2.53, 1 Al at 2.59", "distance_beyond_the_edge's_row_A": -2.5, "height_over_the_edge's_row_A": 1.5, "most_displaced_atom_of_the_slab": "Al, by 0.35 Å", "adatom's_Hirshfeld_moment_muB": 0.0, "change_in_the_work_function_eV": 0.07, "atoms_around_the_adatom_A": "Pt 0.00 0.00 0.00; Al -1.71 0.37 -1.54; Al 1.71 0.38 -1.55; Al 0.00 -1.96 -1.60; Al 0.00 2.45 -0.84; Al 0.00 1.67 -3.53; Al 2.88 -2.03 -1.87; Al -2.88 -2.04 -1.87; Al 2.89 2.78 -1.04; Al -2.89 2.78 -1.04"}, "saddle on the terrace": {"energy_over_the_terrace_site_eV": 0.116, "nearest_neighbours_A": "2 Al at 2.33, 1 Al at 2.38", "distance_beyond_the_edge's_row_A": -3.84, "height_over_the_edge's_row_A": 1.53, "most_displaced_atom_of_the_slab": "Al, by 0.27 Å", "adatom's_Hirshfeld_moment_muB": 0.0, "change_in_the_work_function_eV": 0.06, "adatom's_rough_share_of_the_motion_along_the_path": 0.43, "atoms_around_the_adatom_A": "Pt 0.00 0.00 0.00; Al -0.30 1.95 -1.24; Al 1.37 -0.81 -1.70; Al -1.69 -0.70 -1.53; Al 2.55 1.67 -1.13; Al -0.20 -3.10 -2.12; Al -3.11 1.76 -1.22; Al -0.22 0.60 -3.77"}, "site at the brink": {"energy_over_the_terrace_site_eV": -0.022, "nearest_neighbours_A": "2 Al at 2.35, 1 Al at 2.38", "distance_beyond_the_edge's_row_A": -0.58, "height_over_the_edge's_row_A": 1.6, "most_displaced_atom_of_the_slab": "Al, by 0.20 Å", "adatom's_Hirshfeld_moment_muB": 0.0, "change_in_the_work_function_eV": 0.01, "atoms_around_the_adatom_A": "Pt 0.00 0.00 0.00; Al 1.60 0.93 -1.45; Al -1.60 0.93 -1.44; Al 0.00 -1.55 -1.80; Al 2.85 -1.52 -1.88; Al -2.86 -1.52 -1.88; Al 0.00 2.22 -3.44"}, "saddle of the descent by a hop": {"energy_over_the_terrace_site_eV": 0.741, "nearest_neighbours_A": "2 Al at 2.29, 1 Al at 2.54", "distance_beyond_the_edge's_row_A": 0.66, "height_over_the_edge's_row_A": 1.01, "most_displaced_atom_of_the_slab": "Al, by 0.75 Å", "adatom's_Hirshfeld_moment_muB": 0.0, "change_in_the_work_function_eV": 0.06, "adatom's_rough_share_of_the_motion_along_the_path": 0.7, "atoms_around_the_adatom_A": "Pt 0.00 0.00 0.00; Al -1.96 -0.54 -1.05; Al 1.96 -0.54 -1.06; Al 0.00 0.93 -2.36; Al 0.00 -2.52 -1.30; Al -1.39 -1.48 -3.58; Al 1.39 -1.48 -3.58"}, "saddle of the descent by exchange": {"energy_over_the_terrace_site_eV": 0.043, "nearest_neighbours_A": "1 Al at 2.33, 1 Al at 2.35, 1 Al at 2.40", "distance_beyond_the_edge's_row_A": -0.77, "height_over_the_edge's_row_A": 1.51, "most_displaced_atom_of_the_slab": "Al, by 0.41 Å", "adatom's_Hirshfeld_moment_muB": 0.0, "change_in_the_work_function_eV": 0.06, "adatom's_rough_share_of_the_motion_along_the_path": 0.48, "atoms_around_the_adatom_A": "Pt 0.00 0.00 0.00; Al -1.28 1.34 -1.40; Al 0.47 -1.47 -1.78; Al 1.84 0.96 -1.21; Al -2.35 -1.27 -1.61; Al 3.27 -1.38 -1.77; Al -1.04 -0.03 -3.84; Al 0.38 2.39 -3.34"}, "site at the step's foot": {"energy_over_the_terrace_site_eV": -1.191, "nearest_neighbours_A": "1 Al at 2.35, 2 Al at 2.51, 2 Al at 2.52", "distance_beyond_the_edge's_row_A": 2.12, "height_over_the_edge's_row_A": -0.5, "most_displaced_atom_of_the_slab": "Al, by 0.31 Å", "adatom's_Hirshfeld_moment_muB": 0.0, "change_in_the_work_function_eV": 0.09, "atoms_around_the_adatom_A": "Pt 0.00 0.00 0.00; Al 0.00 -0.90 -2.17; Al 1.46 -2.03 0.14; Al -1.47 -2.03 0.14; Al 1.44 1.58 -1.33; Al -1.45 1.58 -1.33; Al 2.85 -0.79 -1.96; Al -2.86 -0.79 -1.97; Al 0.00 4.03 -1.11"}, "saddle along the step's foot": {"energy_over_the_terrace_site_eV": -0.622, "nearest_neighbours_A": "1 Al at 2.35, 1 Al at 2.42, 1 Al at 2.43, 1 Al at 2.53, 1 Al at 2.63", "distance_beyond_the_edge's_row_A": 1.28, "height_over_the_edge's_row_A": -0.71, "most_displaced_atom_of_the_slab": "Al, by 1.04 Å, with its neighbours 1 Pt at 2.42, 1 Al at 2.60, 1 Al at 2.67 Å", "adatom's_Hirshfeld_moment_muB": 0.0, "change_in_the_work_function_eV": 0.07, "adatom's_rough_share_of_the_motion_along_the_path": 0.33, "atoms_around_the_adatom_A": "Pt 0.00 0.00 0.00; Al 1.40 0.01 -1.89; Al -0.43 -2.00 1.29; Al -1.83 0.01 -1.59; Al -0.25 2.32 -0.98; Al 2.25 -1.30 0.41; Al -0.24 -2.32 -1.72; Al -3.10 -1.46 0.54; Al 2.62 2.39 -1.20; Al -0.26 1.18 -3.79; Al 1.14 -3.88 0.21; Al -3.13 2.41 -1.19; Al 2.58 -2.48 -2.05"}, "rearranged structure": {"energy_over_the_terrace_site_eV": -1.449, "nearest_neighbours_A": "1 Al at 2.50, 1 Al at 2.54, 1 Al at 2.60, 2 Al at 2.61, 1 Al at 2.72, 2 Al at 2.77", "distance_beyond_the_edge's_row_A": -0.16, "height_over_the_edge's_row_A": -0.29, "most_displaced_atom_of_the_slab": "Al, by 2.40 Å, with its neighbours 1 Pt at 2.54, 1 Al at 2.65, 1 Al at 2.67, 1 Al at 2.81 Å", "adatom's_Hirshfeld_moment_muB": 0.0, "change_in_the_work_function_eV": 0.04, "atoms_around_the_adatom_A": "Pt 0.00 0.00 0.00; Al -0.01 -1.00 -2.29; Al 0.91 2.31 0.53; Al 1.42 -2.18 -0.09; Al -1.36 1.52 -1.63; Al -1.39 -2.22 -0.07; Al -2.70 0.13 0.31; Al 2.75 0.20 0.28; Al 1.45 1.38 -1.92; Al -2.84 -0.95 -2.24; Al 2.88 -0.98 -2.25; Al -0.05 3.97 -1.31"}}, "clean_surface": {"work_function_eV": {"r²SCAN+rVV10": 4.13, "PBEsol": 4.11, "RPBE": 3.99}}, "free_atom": {"moment_muB": {"r²SCAN+rVV10": 2.0, "PBEsol": 2.0, "RPBE": 2.0}, "has_fractional_occupations_in": ["PBEsol"]}, "notes_on_the_results": {"doubts": ["The search met a structure in which the atom has gone beneath the surface, or displaced or reacted with its atoms, and which is 0.26 eV lower in r²SCAN+rVV10. So any barriers are those of a metastable adatom. In r²SCAN+rVV10 that structure is the exchange's end."]}, "run_times": ["r²SCAN+rVV10 relaxation of a bulk metal in the DFT code (1 atoms): 7 s on 8 vCPUs (AMD EPYC).", "r²SCAN+rVV10 relaxation of a clean slab (96 atoms): 130 s on 16 vCPUs (AMD EPYC).", "search for sites and paths on the learned potential PET-MAD-S v1.6.0 (97 atoms): 473 s on 8 vCPUs (Intel Xeon).", "r²SCAN+rVV10 single points that steer the search in the DFT code, 8 runs (97 atoms): 97 to 308 s each on 16 vCPUs (AMD EPYC, AMD EPYC 9755, Intel Xeon Platinum 8488C).", "search for sites and paths on the learned potential PET-MAD-S v1.6.0, corrected to the DFT points so far, 5 runs (97 atoms): 463 to 981 s each on 8 vCPUs (AMD EPYC).", "r²SCAN+rVV10 points that settle a minimum, and its search for lower states, in the DFT code, 8 runs (97 atoms): 343 to 881 s each on 16 vCPUs (AMD EPYC, Intel Xeon).", "r²SCAN+rVV10 points that settle a saddle, and its search for lower states, in the DFT code, 5 runs (97 atoms): 360 to 950 s each on 16 vCPUs (AMD EPYC, Intel Xeon).", "r²SCAN+rVV10 single point of a clean slab, with the search for lower states, in the DFT code (96 atoms): 507 s on 16 vCPUs (AMD EPYC 9755).", "r²SCAN+rVV10 states of a free atom in the DFT code (1 atoms): 323 s on 8 vCPUs (AMD EPYC).", "r²SCAN+rVV10 single points for the adatom's vibrations in the DFT code, 2 runs (97 atoms): 353 to 377 s each on 16 vCPUs (AMD EPYC 9755).", "PBEsol relaxation of a bulk metal in the DFT code (1 atoms): 5 s on 8 vCPUs (AMD EPYC).", "PBEsol relaxation of a clean slab, 2 runs (96 atoms): 25 to 84 s each on 16 vCPUs (AMD EPYC).", "PBEsol single point of a clean slab, with the search for lower states, in the DFT code (96 atoms): 185 s on 16 vCPUs (Intel Xeon 6975P-C).", "PBEsol states of a free atom in the DFT code (1 atoms): 16 s on 8 vCPUs (AMD EPYC).", "PBEsol points that settle a minimum, and its search for lower states, in the DFT code, 3 runs (97 atoms): 153 to 326 s each on 16 vCPUs (Intel Xeon).", "PBEsol points that settle a saddle, and its search for lower states, in the DFT code, 5 runs (97 atoms): 134 to 316 s each on 16 vCPUs (AMD EPYC, Intel Xeon).", "RPBE relaxation of a bulk metal in the DFT code (1 atoms): 6 s on 8 vCPUs (AMD EPYC).", "RPBE relaxation of a clean slab, 2 runs (96 atoms): 47 to 169 s each on 16 vCPUs (Intel Xeon, Intel Xeon 6975P-C).", "RPBE single point of a clean slab, with the search for lower states, in the DFT code (96 atoms): 133 s on 16 vCPUs (AMD EPYC).", "RPBE states of a free atom in the DFT code (1 atoms): 24 s on 8 vCPUs (AMD EPYC).", "RPBE points that settle a minimum, and its search for lower states, in the DFT code, 3 runs (97 atoms): 142 to 237 s each on 16 vCPUs (Intel Xeon).", "RPBE points that settle a saddle, and its search for lower states, in the DFT code, 5 runs (97 atoms): 182 to 516 s each on 16 vCPUs (AMD EPYC, Intel Xeon)."]}